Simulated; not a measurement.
{"formula": "SrHClF2", "space_group": "P2_1/m", "property": "orbital make-up of the electronic states", "method": {"name": "r²SCAN, with Löwdin's projections of the states", "program": "our DFT code", "known_error": "In our tests on 61 crystals, our DFT code and VASP agreed within 0.05 eV on a centre and 1 point on a share nine times in ten, but another choice of orbitals often changes a share by 10 to 60% of itself, and typically moves a centre by 0.1 eV, or by 0.3 for an early metal's d and 0.7 for a metal's p."}, "notes": ["Our DFT code projects the states on free atoms' orbitals, made orthogonal by Löwdin's method, and our own script averages over energy, so counts and shares are approximate.", "A shell's centre is the mean energy of the middle 80% of its filled states, over all its element's atoms, and its marks are the means around their 10% and 90% points. Its count includes its share of the bonds, so a formally empty shell has one too.", "What a shell has below the lowest energy that is counted, as in the 2s bands of N, O and F, is left out, so its count can be short.", "Energies are from the valence-band top, and states are counted down to −12 eV. A shell may have gaps between its marks, so its centre is a mean and needn't be a level. Weight in a distant band can pull a mark far out, and the centre too.", "The shares of the highest filled and the lowest empty state are means over any states that are degenerate with them. Those within 0.3 eV can differ, since a flatter band nearby can outweigh that state.", "The empty d shell of Sr is projected on for the shares, and not for the counts.", "The d shell of Sr is wide enough to take in part of the neighbours' states, so its weight in the filled states can be too high.", "The remaining notes are on the crystal's structure and ground state.", "The gap of a halide in r²SCAN is typically 25 to 35% too narrow, by our tests."], "caution": "Some of these results are doubtful; see the notes after them.", "values": {"filled_shells": {"H 1s": {"electrons_per_atom": 0.3, "centre_eV": -7.48, "lower_mark_eV": -7.7, "upper_mark_eV": -6.3}, "Cl 3p": {"electrons_per_atom": 5.8, "centre_eV": -1.08, "lower_mark_eV": -2.0, "upper_mark_eV": -0.2}, "F 2p": {"electrons_per_atom": 5.7, "centre_eV": -3.72, "lower_mark_eV": -6.7, "upper_mark_eV": -2.9}}, "shares_within_0.3_eV_of_the_valence_band_top_percent": {"Cl 3p": 94, "Sr 4d": 4, "F 2p": 1, "the rest": 1}, "shares_within_0.3_eV_of_the_conduction_band_bottom_percent": {"H 1s": 10, "Sr 4d": 5, "F 2p": 1, "Cl 3p": 1, "the rest": 82}, "shares_of_the_highest_filled_state_percent": {"Cl 3p": 95, "Sr 4d": 3, "the rest": 1}, "shares_of_the_lowest_empty_state_percent": {"H 1s": 10, "Sr 4d": 2, "F 2p": 1, "the rest": 87}}, "structure": {"cell": {"a": 5.181, "b": 4.126, "c": 7.17, "beta": 102.4}, "sites": [["Sr", "2e", 0.1719, 0.25, 0.2458], ["H", "2e", 0.3705, 0.25, 0.868], ["Cl", "2e", 0.7322, 0.25, 0.4406], ["F", "2e", 0.1161, 0.25, 0.8879], ["F", "2e", 0.568, 0.25, 0.8716]], "relaxed_in": "r²SCAN", "starting_structure": "a calculated one from the Alexandria database"}, "ground_state": {"method": "r²SCAN", "program": "our DFT code", "energy_above_hull_meV_per_atom": 0, "magnetic_order": "none"}, "notes_on_the_results": {"notes": ["The rest of the states lies in shells that aren't named, such as most elements' outer s, or in no orbital, as between the atoms. At the conduction-band bottom it is so large that the named shells are a poor description. Most metals' empty p shells aren't projected on, so their neighbours' counts and shares take in part of that weight."]}, "run_times": {"this_property": ["Our DFT code, r²SCAN single point with density of states, 2 runs (10 atoms, 120 k-points, 1,232-point k-mesh for the density of states): 20 to 32 s each on 16 vCPUs (Intel Xeon).", "Of these, the runs added for the analysis of the shells (methods run: r²SCAN) used 5.3 vCPU-minutes.", "Of these, the runs added for the analysis of the band edges (methods run: r²SCAN) used 8.5 vCPU-minutes.", "A calculation may also rest on runs that weren't added for it."]}}